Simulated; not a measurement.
{"formula": "Na4Be2SnSi6O18·2H2O", "space_group": "C2/c", "property": "refractive index and optical absorption", "method": {"name": "r²SCAN by independent particles, moved to HSE06's gap, without excitons, local fields, phonons or spin–orbit coupling", "program": "dft", "known_error": "In our tests on 54 crystals with direct gaps over 1.2 eV, it missed the refractive index measured below the gap by 3% on average, while Abbe numbers were about a quarter too high, and absorption near the edge was often only half the measured."}, "notes": ["The onsets share the error of HSE06's gap. In our tests on 19 crystals other than halides to which it gave over 6 eV, HSE06 missed the measured gap, mostly an edge of absorption, by 0.65 eV on average, and was usually too narrow.", "The remaining notes are on the crystal's structure and ground state.", "The gap in r²SCAN is typically 20 to 30% too narrow, by our tests."], "structure": {"cell": {"a": 20.633, "b": 7.417, "c": 12.001, "beta": 117.33}, "sites": [["Na", "8f", 0.0535, 0.2328, 0.2002], ["Na", "8f", 0.243, 0.0592, 0.268], ["Be", "4e", 0, 0.5787, 0.25], ["Be", "4e", 0, 0.8936, 0.25], ["Sn", "4c", 0.25, 0.25, 0], ["H", "8f", 0.1847, 0.1389, 0.4168], ["H", "8f", 0.1881, 0.3447, 0.4015], ["Si", "8f", 0.1021, 0.0574, 0.9994], ["Si", "8f", 0.1041, 0.4645, 0.9939], ["Si", "8f", 0.1173, 0.24, 0.6968], ["O", "8f", 0.0398, 0.454, 0.3693], ["O", "8f", 0.0435, 0.0194, 0.3675], ["O", "8f", 0.0552, 0.2633, 0.7408], ["O", "8f", 0.0837, 0.2637, 0.0271], ["O", "8f", 0.1008, 0.0548, 0.6157], ["O", "8f", 0.1196, 0.4149, 0.6177], ["O", "8f", 0.1816, 0.231, 0.3559], ["O", "8f", 0.1819, 0.4553, 0.9909], ["O", "8f", 0.1858, 0.0528, 0.0203], ["O", "8f", 0.2, 0.2193, 0.8083]], "relaxed_in": "r²SCAN", "starting_structure": "a calculated one from the Materials Project"}, "values": {"refractive_index_at_long_wavelengths": 1.56, "electronic_permittivity": 2.42, "refractive_index_at_589_nm": 1.57, "refractive_index_at_589_nm_by_polarisation": {"perpendicular to the bc plane": 1.56, "along c": 1.57, "along b": 1.57}, "birefringence_at_long_wavelengths": 0.013, "birefringence_at_589_nm": 0.013, "abbe_number": 75, "onset_of_direct_absorption_at_1_per_μm_eV": 6.8, "onset_above_band_gap_eV": 0.65, "onset_of_direct_absorption_at_10_per_μm_eV": 7.72, "direct_absorption_at_589_nm_per_μm": 0, "efficiency_of_an_ideal_solar_cell_0.5_μm_thick_by_direct_absorption_percent": 0.0}, "measured": ["Measured: refractive index 1.585 (sorensenite, single crystal, at 589 nm, middle principal value, Nakalaq sample).", "Measured: refractive index 1.584 (sorensenite, single crystal, at 589.3 nm, greatest principal value, Kvanefjeld sample).", "Measured: refractive index 1.586 (sorensenite, single crystal, at 589 nm, greatest principal value, Nakalaq sample).", "Measured: refractive index 1.576 (sorensenite, at 589 nm, least principal value).", "Measured: refractive index 1.581 (sorensenite, at 589 nm, middle principal value).", "Measured: refractive index 1.584 (sorensenite, at 589 nm, greatest principal value)."], "ground_state": {"method": "r²SCAN", "program": "dft", "energy_above_hull_meV_per_atom": 0, "magnetic_order": "none"}, "notes_on_the_results": {"notes": ["Every transition is moved up by 1.15 eV, which makes the least direct gap 6.15 eV, as in HSE06. That is also its band gap.", "The transition across r²SCAN's least direct gap, at Γ, is forbidden or nearly so: its Kane energy 2|p|²/m is under 0.01 eV. The first transition at that point whose mean Kane energy is 1 eV or more lies 1.28 eV higher.", "Direct absorption that is under 1 per μm, but can still matter in a thick piece, begins at the least direct gap of 6.15 eV.", "Some polarisation reaches 1 per μm at 6.72 eV, and at 7.04 eV all of them do, a spread of 0.31 eV. The first polarisation lies at 47° from a and the last at 26° from c, 84° apart.", "Up to 13 eV, the mean ε₂, smoothed by 0.1 eV, has peaks of 0.91 at 8.2 eV and 2.6 at 11.6 eV."]}, "run_times": {"this_property": ["HSE06 single point with band energies (74 atoms, 9 k-points, bands at 5 k-points): 78 s on 32 vCPUs (Intel Xeon).", "r²SCAN single point with independent-particle optics (74 atoms, 24 k-points, 12-point k-mesh for the optics, 391 bands, k·p interpolation between the k-points): 35 s on 16 vCPUs (AMD EPYC).", "r²SCAN single point with independent-particle optics (74 atoms, 24 k-points, 1 k-point for the optics, 125 empty bands): 21 s on 16 vCPUs (AMD EPYC).", "Together these used 57 vCPU-minutes."]}}